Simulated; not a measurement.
{"formula": "Bi2O3", "space_group": "P2_1/c", "property": "a calculation that gave no result", "of": {"calculation": "a search for hops in a learned potential", "settings": {"ion": "Bi", "by": "vacancy"}}, "method": {"name": "a search for hops in a learned potential, for the crystal as relaxed in r²SCAN", "program": "UPET 0.3.1, and the DFT code"}, "notes": ["The remaining notes are on the crystal's structure and ground state.", "With spin–orbit coupling a gap in r²SCAN is usually too narrow, so it needn't be nearer the real one than the gap without."], "structure": {"cell": {"a": 5.869, "b": 8.224, "c": 7.514, "beta": 112.92}, "sites": [["Bi", "4e", 0.0239, 0.1822, 0.3624], ["Bi", "4e", 0.4588, 0.5418, 0.723], ["O", "4e", 0.2321, 0.5287, 0.991], ["O", "4e", 0.265, 0.5478, 0.373], ["O", "4e", 0.2771, 0.1964, 0.2086]], "relaxed_in": "r²SCAN", "starting_structure": "a measured one from the Crystallography Open Database"}, "ground_state": {"method": "r²SCAN", "program": "dft", "energy_above_hull_meV_per_atom": 0, "magnetic_order": "none"}, "notes_on_the_results": {"notes": ["No barrier is given for Bi by vacancies, since the search in the learned potential failed to reach the saddle of a hop that may decide the barrier, and a second search, in PET-OMat, gave no sound path either. So DFT had no sound path to calculate. The search ran in the learned potential PET-MAD, in a supercell of 80 atoms that repeats every 11.1 Å, with the crystal's lattice held. The vacancy and its saddles were then relaxed again in a cell of 320 atoms (16.4 Å), whose energies are given. The potential has no notion of charge. The vacancy is lowest at Bi1. It is 0.23 eV higher at Bi2. Energies are counted from the vacancy's lowest form. The vacancy's lowest hops are one from Bi1 to Bi2, of 3.49 Å, with its saddle at 1.06 eV; one from Bi1 to Bi2, of 3.59 Å, at 1.65 eV; one from Bi1 to Bi2, of 3.58 Å, at 1.70 eV; one from Bi1 to Bi1, of 3.92 Å in the bc plane, at 1.78 eV; one from Bi1 to Bi2, of 3.62 Å, at 1.83 eV. Of 16 candidate hops, 7 were followed to a saddle. As the potential relaxes them, without DFT, the hops that it followed to a saddle cross the crystal along [201] at 1.65 eV, which is at best an upper limit. That figure doesn't count as a value. Halfway along, and roughly relaxed by the potential in the smaller cell, 2 hops whose saddles weren't reached lie at 0.85 eV and 1.38 eV. The search broke down there, so that is no result. Their bands had their highest images at 3.53 eV and 9.13 eV when given up, which is no result either. The search was then repeated with PET-OMat as the potential. As the potential relaxes them, without DFT, the hops that it followed to a saddle cross the crystal along [201] at 1.06 eV, which fails a check and may be far off. That figure doesn't count as a value. Halfway along, and roughly relaxed by the potential in the smaller cell, 2 hops whose saddles weren't reached lie at 1.20 eV and 1.21 eV. The search broke down there, so that is no result. Their bands had their highest images at 21.70 eV and 28.98 eV when given up, which is no result either. Every barrier, place, length and energy here, but the perfect crystal's, comes from structures that the learned potential relaxed and DFT didn't. Fixed settings of the search for hops, unless a run says otherwise: BFGS relaxes the defect's forms to 0.015 eV/Å or for 150 steps, whichever comes first. A band starts with 5 to 9 images between its ends, and has springs of 1 eV/Å² and the improved tangent. FIRE moves it to 0.3 eV/Å or for 25 steps, and then, with its top image climbing and looser limits for the others, to 0.04 eV/Å or for 80 steps. A band that passes a resting place is split there. A top image that hasn't settled is then moved on its own, by BFGS. A hop is given up if its ends relax to other places, if over 0.12 eV/Å is left on its top image, or if an atom jumps over 2.2 Å between images. In a larger cell BFGS relaxes each form and saddle to 0.01 eV/Å or for 110 steps, with a saddle kept from moving along its band. Any band still running 120 minutes into the search is stopped, and so is any relaxation at 180 minutes. Within one search, any second potential only recalculates the energies, with no atom moved, and its figures aren't given here.", "The remaining notes are on the crystal's structure and ground state.", "Without spin–orbit coupling, a wide gap in r²SCAN of an oxide of Bi is typically within about 10% of the measured edge of absorption."]}, "run_times": {"this_calculation": ["The learned potential PET-MAD, relaxations and nudged elastic bands for a vacancy's hops (79 atoms, at least 7 paths, minima and saddles relaxed again with 319 atoms): 25 min on 16 vCPUs (AMD EPYC).", "The learned potential PET-OMat, relaxations and nudged elastic bands for a vacancy's hops (79 atoms, at least 8 paths, minima and saddles relaxed again with 319 atoms): 22 min on 16 vCPUs (AMD EPYC).", "Together these used 13 vCPU-hours."]}}